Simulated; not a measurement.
{"formula": "TbPaGe2O8", "space_group": "I-4m2", "property": "relaxed structure and formation energy", "method": {"name": "r²SCAN", "program": "Our DFT code, and our DFT code for spin–orbit coupling", "known_error": "On compounds of Pa to Cm in our tests, with or without rVV10, it missed over 50 measured formation enthalpies by 0.07 to 0.08 eV per atom and 147 volumes by 2.2% on average. Its competing phases and elements may have used any of our builds. Put on one zero, their energies agreed within 0.13 meV per atom in nine of ten, but about one magnetic run in fifty ended in another state."}, "notes": ["A learned potential took the relaxation's first steps, and DFT finished it. No distortion of lower symmetry was looked for, except any that an order of spins or orbitals brings, so the crystal may be unstable against one.", "The values with spin–orbit coupling rest on a further run, with no atom moved. All the others leave it out. With Pa to Cm we haven't tested the coupling's effect on the formation energy against measurement, and it can differ much between functionals and between programs.", "The hull is built from a list of measured and predicted phases of these elements, in the same method. Most of those were relaxed by a learned potential and then loosely by DFT, which in a few left the potential's cell as it was.", "A label such as Ge1 counts that element's sites, in the structure's order.", "Our list of phases has no other structure of this formula, so none was compared.", "Few compounds of Pa have been made, so a missing competing phase is likelier than usual.", "Tb is calculated as trivalent, with its 4f electrons held in the core, so their moment and levels are left out. Its PAW file is pslibrary's, regenerated with an added f projector that was set by agreement with VASP.", "Protactinium has no stable isotope, so this crystal is radioactive.", "Where empty 5f levels set the gap, that in r²SCAN can be far narrower than a hybrid functional's, and we haven't tested it against measurement.", "With spin–orbit coupling a gap in r²SCAN is usually too narrow, so it needn't be nearer the real one than the gap without."], "structure": {"cell": {"a": 7.039, "c": 6.414}, "sites": [["Tb", "2a", 0, 0, 0], ["Pa", "2c", 0, 0.5, 0.25], ["Ge", "2b", 0, 0, 0.5], ["Ge", "2d", 0, 0.5, 0.75], ["O", "8i", 0.1882, 0, 0.6788], ["O", "8i", 0.319, 0, 0.063]], "relaxed_in": "r²SCAN", "before_relaxation": {"source": "a calculated one from the Alexandria database", "space_group": "I-4m2", "cell": {"a": 7.095, "c": 6.472}, "sites": [["Tb", "2a", 0, 0, 0], ["Pa", "2c", 0, 0.5, 0.25], ["Ge", "2b", 0, 0, 0.5], ["Ge", "2d", 0, 0.5, 0.75], ["O", "8i", 0.1885, 0, 0.6799], ["O", "8i", 0.3193, 0, 0.0613]]}}, "values": {"formation_energy_eV_per_atom": -2.9, "energy_above_hull_meV_per_atom": 23, "band_gap_eV": 3.55, "gap_is_direct": false, "least_direct_gap_eV": 3.58, "density_g_per_cm3": 6.93, "volume_Å3_per_atom": 13.24, "magnetic_order_without_4f_moments": "none", "formation_energy_with_spin_orbit_eV_per_atom": -2.908, "band_gap_with_spin_orbit_eV": 3.24, "least_direct_gap_with_spin_orbit_eV": 3.29, "dimensions_of_bonding": 3, "is_polar": false, "nearest_neighbours_Å": {"Ge–O": 1.75, "Pa–O": 2.24, "Tb–O": 2.28}, "neighbours": {"Tb": "8 O (4 at 2.28 and 4 at 2.45 Å)", "Pa": "8 O (4 at 2.24 and 4 at 2.38 Å)", "Ge1": "4 O at 1.75 Å [GeO₄ tetrahedron, angles 98 to 115°]", "Ge2": "4 O at 1.75 Å [GeO₄ tetrahedron, angles 93 to 118°]", "O1": "1 Ge at 1.75 Å, 1 Pa at 2.24 Å and 1 Tb at 2.45 Å", "O2": "1 Ge at 1.75 Å, 1 Tb at 2.28 Å and 1 Pa at 2.38 Å"}, "shortest_distances_of_other_pairs_Å": {"Tb–Ge": 3.21, "Pa–Ge": 3.21, "Tb–Pa": 3.87, "Ge–Ge": 3.87}, "lowest_mixture_of_other_formulas": [{"formula": "GeO2", "space_group": "P4_2/mnm", "share_of_atoms": 0.5, "formation_energy_eV_per_atom": -1.818, "structure_is_from": "the Materials Project"}, {"formula": "TbPaO4", "space_group": "I4_1/amd", "share_of_atoms": 0.5, "formation_energy_eV_per_atom": -4.028, "structure_is_from": "the Materials Project"}], "energy_above_that_mixture_meV_per_atom": 23}, "notes_on_the_results": {"notes": ["Through its 8 O, Tb shares edges with 4 Pa and 2 Ge, and corners with 4 Ge. Through its 8 O, Pa shares edges with 4 Tb and 2 Ge, and corners with 4 Ge. Through its 4 O, Ge1 shares edges with 2 Tb, and corners with 4 Pa. Through its 4 O, Ge2 shares edges with 2 Pa, and corners with 4 Tb.", "The formation energy is relative to hcp Tb (with weak ferromagnetic 5d moments in r²SCAN; another order or stacking of that metal may lie slightly lower), tetragonal Pa, diamond Ge and O₂ molecules.", "Formation energies here have false steps from one lanthanide to the next. In our tests against measurement, and relative to La₂O₃, the sesquioxides in plain r²SCAN are bound too weakly by 0.4 eV for each Pr, 0.25 for Nd and 0.1 for Sm, and too strongly for Tb to Tm. The steps are smaller in alloys. The energy above the hull mostly cancels these steps. These calculations overstate the lanthanides' contraction. In our r²SCAN tests against measured cells, insulators' volumes were typically 2% too large with Pr or Nd and 1 to 2% too small with Dy to Tm, against 0.5% too large with Y, La or Lu. Tb's filled 4f level can really lie above the anions' bands, and narrow the gap greatly. Tb₂O₃'s measured optical gap is 3.8 eV (quoted by Gillen et al., arXiv:1208.0503), while in our test HSE06 gave 5.1 with Tb's 4f shell frozen.", "No moments survive from a start with parallel spins.", "The band gap is indirect, from the zone-boundary point k = (1, 0, 0) to the zone-boundary point k = (0.5, 0.5, 0.5). The least direct gap lies at the zone-boundary point k = (0.5, 0, 0.5). Here k is in the reciprocal axes of the conventional cell.", "The earlier builds can't add it with PAW files that hold 4f electrons in the core. The two runs' gaps are 3.28 eV with the coupling and 3.58 eV without it, and the gap that is given adds that change to the ground state's own."]}, "run_times": {"relaxation_and_ground_state": ["The learned potential PET-OMat, first guess at the structure, which DFT may not use (12 atoms): 14 s on 4 vCPUs (AMD EPYC).", "Our DFT code, r²SCAN single point, 2 runs (12 atoms): 20 s (256 k-points) and 25 s (4×4×4 k-mesh, spin-polarised) on 4 vCPUs (Intel Xeon).", "Our DFT code, r²SCAN relaxation (12 atoms, 4×4×4 k-mesh, 6 steps): 20 s on 4 vCPUs (Intel Xeon).", "Our DFT code, r²SCAN single point with band energies, 2 runs (12 atoms, 4×4×4 k-mesh): 16 s (bands at 45 k-points) and 17 s (bands at 60 k-points) on 4 vCPUs (Intel Xeon).", "Our DFT code, r²SCAN single point with band energies (12 atoms, 32 k-points, bands at 10 k-points): 25 s on 4 vCPUs (Intel Xeon).", "Our DFT code, r²SCAN+SOC single point with band energies (12 atoms, 32 k-points, bands at 10 k-points, with a search for the band edges over many further k-points): 1.9 min on 4 vCPUs (Intel Xeon).", "Together these used 17 vCPU-minutes."]}}